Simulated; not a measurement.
{"formula": "NaFe2(HPO4)(PO4)", "space_group": "P-1", "property": "magnetic ground state among collinear orders", "method": {"name": "r²SCAN+U (U = 2.5 eV on Fe)", "program": "dft", "known_error": "On oxides and halides with a U in our tests, it told rightly whether a magnet has a net moment or is an antiferromagnet in 158 of 184, missed measured ordered moments by 0.3 μB on average, and gave an order to 10 of 11 that really have none. Its competing phases and elements may have used any of our builds. Put on one zero, their energies agreed within 0.13 meV per atom in nine of ten, but about one magnetic run in fifty ended in another state."}, "notes": ["The moments are spins alone, and a site's is that within a sphere whose radius is about 0.4 of its atom's shortest bond.", "A label such as Fe1 counts that element's sites, in the structure's order.", "In our tests on oxides, the gap in r²SCAN with a U missed measured ones by 0.5 eV on average, and was about as often too wide as too narrow."], "caution": "Some of these results are doubtful; see the notes after them.", "structure": {"cell": {"a": 5.192, "b": 8.502, "c": 8.865, "alpha": 94.52, "beta": 100.7, "gamma": 105.29}, "sites": [["Na", "2i", 0.0744, 0.313, 0.3132], ["Fe", "2i", 0.1839, 0.8804, 0.0931], ["Fe", "2i", 0.2779, 0.3961, 0.7271], ["H", "2i", 0.4257, 0.9383, 0.624], ["P", "2i", 0.3518, 0.7473, 0.4264], ["P", "2i", 0.3782, 0.2571, 0.063], ["O", "2i", 0.1002, 0.6004, 0.365], ["O", "2i", 0.1896, 0.1184, 0.1289], ["O", "2i", 0.207, 0.2587, 0.899], ["O", "2i", 0.3036, 0.8238, 0.5841], ["O", "2i", 0.3478, 0.7736, 0.9469], ["O", "2i", 0.38, 0.8793, 0.3172], ["O", "2i", 0.3892, 0.3085, 0.5395], ["O", "2i", 0.4168, 0.4177, 0.166]], "relaxed_in": "r²SCAN+U (U = 2.5 eV on Fe)", "starting_structure": "a measured one from the Crystallography Open Database"}, "values": {"magnetic_order": "ferrimagnetic", "kind_of_order_is_decided_in_this_method": true, "net_moment_μB_per_formula_unit": 0.0, "site_moments_μB": {"Fe1": 3.36, "Fe2": -3.33, "O1": -0.03, "O2": 0.04, "O5": 0.04, "O7": -0.03, "O8": -0.03}, "list_of_orders": [{"order": "spins opposed in none of the Fe1–Fe1 pairs at 3.45 Å, all of the Fe1–Fe2 pairs at 3.59 Å, all of the Fe1–Fe1 pairs at 4.08 Å and all of the Fe1–Fe2 pairs at 6.71 Å", "energy_meV_per_magnetic_atom": -4.1}, {"order": "spins opposed in none of the Fe1–Fe1 pairs at 3.45 Å, all of the Fe1–Fe2 pairs at 3.59 Å, all of the Fe1–Fe1 pairs at 4.08 Å and none of the Fe1–Fe2 pairs at 6.71 Å", "energy_meV_per_magnetic_atom": -4.1}, {"order": "spins opposed in none of the Fe1–Fe1 pairs at 3.45 Å, all of the Fe1–Fe2 pairs at 3.59 Å and none of the Fe1–Fe1 pairs at 4.08 Å", "energy_meV_per_magnetic_atom": -3.5}, {"order": "spins opposed in all of the Fe1–Fe1 pairs at 3.45 Å, all of the Fe1–Fe2 pairs at 3.59 Å and none of the Fe1–Fe1 pairs at 4.08 Å", "energy_meV_per_magnetic_atom": -3.5}, {"order": "the ground state's order (spins opposed in none of the Fe1–Fe1 pairs at 3.45 Å, all of the Fe1–Fe2 pairs at 3.59 Å and none of the Fe1–Fe1 pairs at 4.08 Å)", "energy_meV_per_magnetic_atom": -3.4}, {"order": "parallel spins", "energy_meV_per_magnetic_atom": 0}]}, "ground_state": {"method": "r²SCAN+U", "program": "dft", "energy_above_hull_meV_per_atom": 22}, "notes_on_the_results": {"notes": ["By their coarse meshes of k-points, the list's energies can be several meV off.", "Its opposed Fe moments are equal, as in an antiferromagnet, and it counts as ferrimagnetic only because no symmetry relates their sites. Spins are parallel out to 3.45 Å, and opposed in all of the Fe1–Fe2 pairs at 3.59 Å and in none of the Fe1–Fe1 pairs at 4.08 Å.", "No state is clearly lower than this one, of those found from 35 collinear starts. The list's distances and energies, per Fe, are from rougher runs with fewer k-points, on the structure relaxed from parallel spins. With the full k-points, and relaxed only where that promised a gain, this state lies 3.4 meV per Fe below parallel spins. Relaxing this order promised next to no gain, so its structure is the one to which the parallel start relaxed. The list leaves out further states, from −3.4 up.", "The electrons with a U may settle in several states, and this is the lowest that a search found in this cell."]}}